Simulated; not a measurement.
{"material": "amorphous Si₅₀Al₃₂Hf₁₈ oxynitride with 50% N", "nominal_atomic_percent": {"Al": 12.94, "Hf": 7.28, "N": 29.77, "O": 29.77, "Si": 20.23}, "how_its_cells_were_made": "The learned potential PET-MAD-S 1.6 cooled 6 melts of about 99 atoms (starting temperature 3800 to 4200 K) at 83 to 92 K/ps, with its pressure corrected to DFT's, to 45% of their starting temperature, and then to 300 K in a few ps. VASP, in r²SCAN+rVV10 without spin, then relaxed each glass's atoms and volume at 0 K. Springs kept the hot anions from pairing. So fast a quench leaves more disorder than a real glass has, and the composition may really crystallise or unmix.", "cell": "Number 5 of 6. One cell's values scatter about the glass's.", "atoms_in_the_cell": {"Al": 12, "Hf": 7, "N": 30, "O": 29, "Si": 21}, "structure": {"method": "A learned potential's quench, last relaxed in r²SCAN+rVV10 by our DFT code.", "cubic_cell_side_angstrom": 10.608, "positions_angstrom": {"Al": [[1.86, 6.08, 6.56], [3.72, 3.27, 7.31], [7.89, 6.08, 9.56], [6.92, 1.59, 0.09], [4.71, 10.58, 4.54], [2.11, 10.26, 10.19], [7.38, 3.01, 3.67], [9.89, 9.36, 2.32], [10.53, 10.42, 5.07], [4.82, 5.02, 2.93], [4.03, 1.74, 10.02], [5.09, 10.17, 0.43]], "Hf": [[10.3, 7.41, 4.69], [0.1, 4.56, 0.65], [2.57, 5.43, 9.4], [2.17, 0.01, 2.56], [9.51, 2.5, 6.45], [6.51, 0.96, 7.73], [7.94, 9.55, 5.51]], "N": [[6.39, 8.08, 5.79], [5.7, 8.41, 0.73], [3.66, 7.14, 9.97], [3.75, 1.41, 3.29], [6.08, 0.85, 1.6], [2.12, 6.8, 4.9], [10.5, 0.34, 1.48], [9.32, 9.19, 4.09], [0.69, 0.88, 3.82], [5.3, 0.02, 6.32], [9.12, 0.55, 6.15], [8.71, 1.76, 10.18], [6.01, 5.98, 3.89], [0.91, 0.98, 9.72], [5.49, 3.2, 3.29], [1.34, 3.79, 9.91], [4.96, 5.47, 1.19], [3.15, 4.44, 3.59], [8.32, 4.45, 3.04], [8.4, 1.52, 3.06], [0.98, 8.47, 3.02], [9.05, 4.77, 10.12], [5.62, 0.77, 9.56], [0.3, 5.66, 3.29], [3.43, 0.43, 0.6], [8.07, 9.63, 1.7], [10.58, 3.15, 2.2], [8.02, 3.15, 7.87], [3.36, 9.5, 3.95], [6.72, 3.37, 10.36]], "O": [[6.48, 10.36, 3.97], [6.38, 5.28, 6.47], [7.01, 9.61, 7.82], [1.21, 6.27, 0.37], [1.04, 9.04, 5.52], [3.01, 2.14, 8.56], [4.24, 4.29, 9.36], [10.1, 3.56, 4.91], [5.49, 2.93, 7.35], [2.62, 6.69, 2.29], [2.01, 8.97, 0.8], [0.07, 6.19, 6.57], [8.13, 7.74, 10.3], [7.4, 3.0, 5.47], [2.65, 4.7, 7.34], [8.29, 6.29, 7.89], [10.32, 7.54, 8.89], [9.54, 9.88, 9.75], [10.28, 8.07, 0.99], [9.28, 8.23, 6.46], [4.44, 2.87, 0.78], [6.17, 6.0, 9.83], [4.59, 8.16, 7.69], [0.51, 2.61, 7.57], [7.78, 6.94, 2.02], [3.55, 2.67, 5.68], [2.2, 7.04, 7.97], [8.27, 6.52, 4.69], [2.69, 9.54, 8.75]], "Si": [[2.05, 5.73, 3.5], [8.27, 3.35, 9.62], [6.81, 3.75, 6.8], [10.03, 0.69, 10.44], [9.62, 7.05, 7.5], [5.68, 9.05, 6.95], [7.35, 0.24, 2.64], [5.06, 6.89, 0.22], [1.43, 7.6, 1.49], [5.39, 4.36, 10.56], [2.14, 8.47, 4.39], [7.33, 8.25, 1.16], [3.29, 8.08, 8.63], [4.9, 2.01, 2.14], [7.58, 5.91, 3.24], [6.62, 6.5, 5.39], [3.79, 2.96, 4.15], [9.66, 8.35, 10.11], [10.16, 1.55, 2.69], [10.0, 4.21, 3.43], [1.34, 2.39, 8.94]]}}, "density": {"method": "The volume that VASP's r²SCAN+rVV10 gave after the learned potential's quench.", "known_error": "It was 4% from the measured density (root mean square) in 45 oxide glasses and dense films.", "g_per_cm3": 4.24}, "thermal_conductivity": {"method": "Calculated by the harmonic theory of Allen and Feldman, in r²SCAN+rVV10 without spin, by our plane-wave PAW DFT code. That relaxed the cell's atoms again at its volume, to 0.003 eV/Å, and found its force constants by perturbation theory, at 500 eV and Γ. They were interpolated to 4×4×4 wavevectors, with the long-ranged forces of the Born charges. A mode's diffusivity sums its couplings to the others by the heat flux, and we gave that sum's delta function a Gaussian's standard deviation of 1.6 meV, which is four spacings of the lower half of the modes. The modes have Bose–Einstein statistics, and the structure is frozen at every temperature. Anharmonicity, the long free paths of sound waves, any electrons' heat and a film's interfaces are left out.", "known_error": "It usually reads low, and it failed its check on films. For about 55 bulk oxide glasses at room temperature, it gave a median 0.8 of the measured value, and 0.65 to 1.1 for eight in ten. About a quarter of those were measured as diffusivities, which we multiplied by our own heat capacities. For 19 oxide and nitride films the median was 0.8 too, but that range was 0.5 to 1.6, and it predicted the changes between one laboratory's films no better than assuming none. In–Zn and In–Ga–Zn oxides read 0.45 to 0.75, and no oxide of Hf or Zr could be checked. Other temperatures are nearly unchecked, and the cold values can be much lower still, as Si₃N₄'s was at 100 K.", "at_300_k_w_per_m_k": 0.896, "along_x_y_and_z_at_300_k_w_per_m_k": [0.862, 0.994, 0.832], "by_temperature_w_per_m_k": {"100 K": 0.347, "150 K": 0.54, "200 K": 0.692, "250 K": 0.808, "300 K": 0.896, "400 K": 1.02, "500 K": 1.09, "600 K": 1.13}}, "dielectric_response": {"method": "Perturbation theory in r²SCAN+rVV10 by our DFT code, on a shifted 2×2×2 mesh, with the ions' part from the harmonic modes at Γ. One soft mode can dominate that part in a cell.", "known_error": "These weren't themselves checked against measurements. In 356 oxide cells both constants were a median 2% above those of a method in VASP, whose static constant erred by about 25% against measured oxides. That one was 1.6 to 1.8 times too high for five of nine films with much La or Zr, and only 0.4 to 0.6 of the four highest measured constants, those of Nb₂O₅, SrTa₂O₆, LaLuO₃ and a bismuth borate.", "electronic_dielectric_constant": 3.69, "static_dielectric_constant": 9.1, "mean_born_charges_e": {"Al": 2.79, "Hf": 4.22, "N": -2.43, "O": -2.0, "Si": 3.24}}, "run_times": ["r²SCAN+rVV10 relaxation, perturbation theory with a field and Allen–Feldman sums in our DFT code (99 atoms): 446 s on 16 vCPUs (AMD EPYC)."]}